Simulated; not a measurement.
{"formula": "ScTi2Co9", "space_group": "R-3m", "property": "orbital make-up of the electronic states", "method": {"name": "r²SCAN, with Löwdin's projections of the states", "program": "our DFT code", "known_error": "In our tests on 61 crystals, our DFT code and VASP agreed within 0.05 eV on a centre and 1 point on a share nine times in ten, but another choice of orbitals often changes a share by 10 to 60% of itself, and typically moves a centre by 0.1 eV, or by 0.3 for an early metal's d and 0.7 for a metal's p."}, "notes": ["Our DFT code projects the states on free atoms' orbitals, made orthogonal by Löwdin's method, and our own script averages over energy, so counts and shares are approximate.", "A shell's centre is the mean energy of the middle 80% of its filled states, over all its element's atoms, and its marks are the means around their 10% and 90% points. Its count includes its share of the bonds, so a formally empty shell has one too.", "Energies are from the Fermi level, and states are counted down to −12 eV, or −17 for Sc 3d and Ti 3d. A shell may have gaps between its marks, so its centre is a mean and needn't be a level. Weight in a distant band can pull a mark far out, and the centre too.", "Densities of states are of both spins, and are converged to about 5%, except beside narrow peaks and in dips. Those at the Fermi level are averaged over about 0.1 eV, so beside a steep edge they take in its tail.", "The rest of the states lies in shells that aren't named, such as most elements' outer s, or in no orbital, as between the atoms. Most metals' empty p shells aren't projected on, so their neighbours' counts and shares take in part of that weight.", "The d shell of Sc is wide enough to take in part of the neighbours' states, so its weight in the filled states and at the Fermi level can be too high.", "The remaining notes are on the crystal's structure and ground state.", "r²SCAN puts the magnetic metals Cr, Fe and Co too low in energy beside many of their compounds, so one that has been made can seem unstable, most of all where that element is among its competing phases.", "r²SCAN can give a metal moments that are too large, or that the real one lacks, and can choose the wrong order."], "caution": "The crystal's structure or ground state is in some doubt; see the notes after the results.", "values": {"filled_shells": {"Sc 3d": {"electrons_per_atom": 1.9, "centre_eV": -2.46, "lower_mark_eV": -5.0, "upper_mark_eV": -0.4}, "Ti 3d": {"electrons_per_atom": 2.9, "centre_eV": -2.24, "lower_mark_eV": -4.5, "upper_mark_eV": -0.3}, "Co 3d": {"electrons_per_atom": 7.8, "centre_eV": -2.86, "lower_mark_eV": -4.7, "upper_mark_eV": -1.0}}, "states_at_the_fermi_level_per_eV_per_atom": 0.97, "mean_states_per_eV_per_atom_in_ranges_from_the_fermi_level": {"−1.5 to 0 eV": 0.78, "−0.3 to 0 eV": 1.03, "0 to 0.3 eV": 1.14, "0 to 1.5 eV": 1.3}, "shares_at_the_fermi_level_percent": {"Co 3d": 69, "Ti 3d": 16, "Sc 3d": 5, "the rest": 10}, "states_at_the_fermi_level_per_eV_per_atom_of_its_element": {"Sc 3d": 0.53, "Ti 3d": 0.93, "Co 3d": 0.89}}, "structure": {"cell": {"a": 4.755, "c": 23.146}, "sites": [["Sc", "3a", 0, 0, 0], ["Ti", "6c", 0, 0, 0.1418], ["Co", "3b", 0, 0, 0.5], ["Co", "6c", 0, 0, 0.3352], ["Co", "18h", 0.1633, 0.8367, 0.2478]], "relaxed_in": "r²SCAN", "starting_structure": "a calculated one from the Alexandria database"}, "ground_state": {"method": "r²SCAN", "program": "our DFT code", "energy_above_hull_meV_per_atom": 40, "magnetic_order": "ferrimagnetic"}, "notes_on_the_results": {"notes": ["Within 1.5 eV of the Fermi level the density of states, per eV and atom and averaged over about 0.1 eV, is highest (1.74) at +0.90 eV. Within 1.5 eV of the Fermi level it is lowest (0.56) at −1.00 eV.", "The remaining notes are on the crystal's structure and ground state.", "In its magnetic order, a distortion strains the crystal by up to 0.9% and shifts atoms by up to 0.01 Å, which is averaged out in the structure that is given."]}, "run_times": {"this_property": ["Our DFT code, r²SCAN single point with density of states (12 atoms, 405 k-points, 2,601-point k-mesh for the density of states, spin-polarised): 2.6 min on 16 vCPUs (AMD EPYC)."]}}